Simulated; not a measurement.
{"formula": "Ca2Pt3Ga4Ge", "space_group": "P-4m2", "property": "optical response and colour of a metal", "method": {"name": "r²SCAN", "program": "dft", "known_error": "In our tests on 21 metals, its reflectance near 633 nm missed the measured one by 4 percentage points in the median, but by 19 to 28 in copper, TiN and AuAl₂, and in an earlier test by 38 in VN."}, "notes": ["The spectrum is that of independent particles, without local fields or spin–orbit coupling. The free electrons' damping isn't calculated, but taken as 0.1 eV. The transitions between bands are smeared by 0.1 eV, and their lifetimes, which would smooth peaks and dips, are left out.", "A reflectance is a flat surface's at normal incidence, and the colour is that of its mirror reflection in daylight. They and ε are means over polarisations. The film is free-standing and has that mean ε, and the sunlight is AM1.5G. The sphere is far smaller than the wavelength, and a value for a range is a mean over photon energy.", "The lowest plasmon is taken as the first energy at which ε₁ rises through zero with an ε₂ under 2, or under 5 if that zero is sharp. The strongest peak of energy loss can lie far higher. Over 8 eV ε₁ often grazes zero, so the plasmon can be many eV wide, and another zero could have counted. Its energy hasn't been tested against measurement."], "structure": {"cell": {"a": 4.213, "c": 10.695}, "sites": [["Ca", "2g", 0, 0.5, 0.2504], ["Pt", "1a", 0, 0, 0], ["Pt", "2g", 0, 0.5, 0.6307], ["Ga", "1c", 0.5, 0.5, 0.5], ["Ga", "1d", 0, 0, 0.5], ["Ga", "2g", 0, 0.5, 0.8612], ["Ge", "1b", 0.5, 0.5, 0]], "relaxed_in": "r²SCAN", "starting_structure": "a calculated one from the Alexandria database"}, "values": {"unscreened_plasma_energy_of_free_electrons_eV": 5.13, "least_unscreened_plasma_energy_over_polarisations_eV": 2.98, "polarisation_of_plasmon_and_onset": "across c", "lowest_plasmon_eV": 14.0, "interband_onset_eV": null, "reflectance_percent": {"450 nm": 55, "550 nm": 67, "633 nm": 66, "650 nm": 66}, "permittivity_at_633_nm": {"ε1": -11, "ε2": 19}, "interband_ε2": {"0.5 eV": 87, "0.75 eV": 45, "1 eV": 34, "1.25 eV": 33, "1.5 eV": 22, "2 eV": 18, "3 eV": 7.5, "5 eV": 6.5}, "plasmonic_quality_−ε1/ε2_at_633_nm": 0.57, "colour_CIELAB": {"L*": 85, "a*": -3, "b*": 10, "C*": 10}, "sunlight_absorbed_by_an_opaque_piece_percent": 32, "daylight_through_a_10_nm_film_percent": 28, "width_of_hyperbolic_range_eV": 0.0, "absorption_of_a_small_sphere_in_water_um2_per_um3": {"400 to 700 nm": 23, "700 to 1350 nm": 4.3}, "mean_interband_ε2_from_800_to_2500_nm": 40}, "ground_state": {"method": "r²SCAN", "program": "dft", "energy_above_hull_meV_per_atom": 50, "magnetic_order": "none"}, "notes_on_the_results": {"notes": ["The free electrons' plasma energy is 5.13 eV (5.9 across c and 3.0 along c). The plasmon is given for light polarised across c, where the crystal conducts best. With the transitions between bands, the lowest plasmon lies at 14.00 eV, where that polarisation's ε₁ rises through zero and ε₂, with the free electrons' part, is 0.91.", "For light polarised across c, the ε₂ of the transitions between bands is already over 1 at 0.3 eV, the lowest energy that is looked at, so no onset is given. A clear window, in which it stays under 1 just above the plasmon, is looked for only where the plasmon lies under 5 eV.", "The absorption of a small sphere of it in water has no strong, clear peak between 0.5 and 5 eV, but rises to 71 μm² per μm³ by 5 eV. The sphere's plasmon needs ε₁ near −3.5 and a small ε₂.", "From 3.25 eV to 3.76 eV, ε₁ is negative for one polarisation and positive for another, and that is the widest of several such stretches. But to count as hyperbolic it has to be larger in size than ε₂ in both, and no such range is 0.05 eV wide. Within that stretch it comes nearest at 3.48 eV, where ε is −1.4 + 7.9i across c and 1.1 + 9.1i along c."]}, "run_times": {"this_property": ["r²SCAN single point with independent-particle optics (10 atoms, 300 k-points, 75-point k-mesh for the optics, 155 bands, k·p interpolation between the k-points): 87 s on 4 vCPUs (AMD EPYC)."]}}